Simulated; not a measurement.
{"formula": "CuIn3P2Te2", "space_group": "P-4m2", "property": "point defect", "of": {"defect": "O on P's site"}, "method": {"name": "r²SCAN+rVV10 supercell at one k-point, searched from several starting structures in PBEsol, corrected for its size, and set against HSE06's band edges", "program": "VASP 6.6.1, with our DFT code for the band edges and the permittivity, and pydefect 0.10.1 for the correction", "known_error": "Twenty donors' levels were 0.15 eV from measured ones on average, but the seven deeper than 0.1 eV were 0.4 off and the worst 1.4; formation energies were 0.5 eV off for Schottky and Frenkel pairs, nearly all in halides, and a like calculation of neutral oxygen vacancies was 0.8 eV off."}, "notes": ["O₂ is taken as no richer than at 1000 K and 1 bar, and all else is at 0 K.", "The remaining notes are on the crystal's structure and ground state.", "The ground state's two gaps alone don't show whether spin–orbit coupling has inverted the bands.", "r²SCAN+rVV10 puts Cu's and Ag's filled d levels too high, so such a compound's gap is typically 0.6 to 1.1 eV too narrow, and can close.", "With spin–orbit coupling a gap in r²SCAN+rVV10 is usually too narrow, unless the bands are inverted, so it needn't be nearer the real one than the gap without."], "caution": "Some of these results are doubtful; see the notes after them.", "structure": {"cell": {"a": 4.262, "c": 12.137}, "sites": [["Cu", "1a", 0, 0, 0], ["In", "1d", 0, 0, 0.5], ["In", "2f", 0.5, 0.5, 0.2639], ["P", "2g", 0, 0.5, 0.3817], ["Te", "2g", 0, 0.5, 0.8845]], "relaxed_in": "r²SCAN+rVV10", "starting_structure": "a calculated one, made by putting other elements into a structure from the Materials Project or the Crystallography Open Database and relaxing it with the learned potential PET-OMat"}, "values": {"host_band_gap_eV": 0.8, "stable_charges": [0, -1], "further_charges_may_be_stable": true, "transition_levels": [{"charges": "0/-1", "above_valence_band_eV": 0.23, "below_conduction_band_eV": 0.57, "kind": "probably a shallow acceptor"}], "formation_energy_with_fermi_level_at_valence_band_top_eV": {"0": 2.63, "-1": 2.86}, "formation_energy_with_fermi_level_in_mid_gap_eV": 2.46, "growth_for_these_energies": {"favours_the_defect": "most", "chemical_potentials_from_elements_at_0_K_eV": {"O": -3.28, "P": -0.22}, "in_equilibrium_with": ["the phases into which the crystal would decompose, in its place", "solid Cu₂P from Alexandria", "solid InP from the Materials Project", "solid InTe (structure by analogy)", "solid CuIn₅Te₈ from the Materials Project", "solid InPO₄ from the Materials Project"]}, "unpaired_electrons": {"0": 1, "-1": 0}}, "ground_state": {"method": "r²SCAN+rVV10", "program": "our DFT code", "energy_above_hull_meV_per_atom": 12, "magnetic_order": "none"}, "notes_on_the_results": {"notes": ["Charges from +1 to −1 were calculated, in a supercell of 48 atoms whose images lie 9.5 Å apart. There, at one mean-value k-point, away from Γ, VASP relaxed ten defect structures with PBEsol, and then, with r²SCAN+rVV10, the best at each charge that the defect held. A relaxation stops, often at its first step in the second functional, once it is predicted to gain under 4 meV more in the first or 8 meV in the second, and that gain is counted. One that runs out of steps may have up to 50 meV left. The size correction (after Kumagai and Oba) uses a static permittivity of 12.0 to 12.2 by axis, from our DFT code's perturbation theory with r²SCAN. That functional gives this crystal a direct gap of only 0.32 eV, so the permittivity is a rough one, from a coarse k-mesh that avoids the points of high symmetry.", "Aligned by the mean electrostatic potential, HSE06's valence-band top lies 0.39 eV below r²SCAN+rVV10's, and its conduction-band bottom 0.11 eV above r²SCAN+rVV10's, whose gap is 0.31 eV with the supercell's settings. These values leave out spin–orbit coupling, which narrows the ground state's gap by 0.12 eV. Unless it is said below, a deep level stays put while those edges move, so its depth changes by that edge's shift.", "At a charge of 0 the hole has a wide orbital made of the band's own states, so that hole's energy is counted from the valence-band top, and moves with it from r²SCAN to HSE06.", "At a charge of 0, with one unpaired electron and 41% of the atoms' spin on four In and two Te, it has 4 In at 2.29 Å, where P had 4 In at 2.57 Å. At a charge of −1, it has 4 In at 2.25 to 2.28 Å, where P had 4 In at 2.57 Å.", "These energies put the crystal 12 meV per atom above its competing phases of other formulas, which is within the functional's error, so it is taken as level with them, which narrows the chemical potentials' range or fixes them.", "The following capture's numbers are only for information, and aren't settled, since a carrier has a wide orbital, which so small a cell confines. At a charge of 0 the defect can capture an electron from the conduction-band bottom, which frees 0.57 eV. The atoms then move, by 1.9 amu^½ Å in mass-weighted distance, and give 0.09 eV to phonons, so the emission peaks at 0.49 eV. Of that relaxation, 0.04 eV is the correction for the cell's size, mostly for the ions' polarisation beyond it. The motion and its forces are only those within the cell. They relax too little within the cell for the phonons' energy to be told from noise, but by a classical estimate the band is 0.16 eV wide at half its height at 300 K. As it came, that energy is 26 meV, for a Huang–Rhys factor of 3.3, which is only for information. The two states' parabolas cross 0.69 eV up, which is the classical barrier to capture without light. Any error in HSE06's gap passes into these energies.", "The charge +1 would be stable if its energy weren't taken to move with the valence-band top from r²SCAN to HSE06. In our runs HSE06 gave about two thirds of such defects a positive charge, so any level near that band may be wrong, and +1 may be stable.", "With the Fermi level at the valence-band top, the formation energy is 2.69 eV at a charge of +1. By these runs that charge is never stable, and in a larger cell the defect may not keep it.", "The level (0/−1) is probably shallow, since nearly all of its depth is the correction for the cell's size. Only the nearest neighbours are listed, so longer bonds may be left out."]}, "run_times": {"this_property": ["Our DFT code, r²SCAN single point, 2 runs (8 atoms): 10 s (50 k-points) and 14 s (243 k-points) on 4 vCPUs (AMD EPYC).", "Our DFT code, r²SCAN single point with band energies, 4 runs (8 atoms): from 10 s (147 k-points, bands at 4 k-points) to 25 s (100 k-points, bands at 78 k-points) on 4 vCPUs (AMD EPYC), summing to 58 s.", "Our DFT code, HSE06 single point with band energies (8 atoms, 147 k-points, bands at 3 k-points): 2.2 min on 16 vCPUs (AMD EPYC).", "Our DFT code, HSE06 single point (8 atoms, 147 k-points): 69 s on 16 vCPUs (AMD EPYC).", "Our DFT code, r²SCAN DFPT permittivity and Born charges with their ground state (8 atoms, 36 k-points): 4.1 min on 4 vCPUs (AMD EPYC).", "Our DFT code, r²SCAN DFPT Γ-point phonons with their ground state (8 atoms, 36 k-points): 12 min on 4 vCPUs (AMD EPYC).", "pydefect, finite-size charge corrections, 12 runs: 2 to 3 s each on 4 vCPUs, summing to 33 s.", "Its runs, timed or not, include those on the perfect crystal, and any on an element, but not those behind its hull of competing phases."]}}